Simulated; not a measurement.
{"material": "amorphous Sn₇₄Si₁₀Al₉W₇ oxide", "nominal_atomic_percent": {"Al": 2.98, "O": 66.94, "Si": 3.31, "Sn": 24.46, "W": 2.31}, "how_its_cells_were_made": "The learned potential PET-MAD-S 1.6 cooled 6 melts of about 99 atoms (starting temperature 3200 to 3700 K) at 70 to 82 K/ps, with its pressure corrected to DFT's, to 45% of their starting temperature, and then to 300 K in a few ps. VASP, in r²SCAN+rVV10 without spin, then relaxed each glass's atoms and volume at 0 K. Springs kept the hot anions from pairing. So fast a quench leaves more disorder than a real glass has, and the composition may really crystallise or unmix.", "cell": "Number 4 of 6. One cell's values scatter about the glass's.", "atoms_in_the_cell": {"Al": 4, "O": 66, "Si": 3, "Sn": 24, "W": 2}, "structure": {"method": "A learned potential's quench, last relaxed in r²SCAN+rVV10 by our DFT code.", "cubic_cell_side_angstrom": 10.844, "positions_angstrom": {"Al": [[3.82, 8.0, 0.0], [5.62, 2.5, 2.66], [10.13, 5.8, 5.18], [5.91, 2.2, 5.94]], "O": [[5.65, 3.86, 5.21], [4.97, 9.37, 4.71], [2.96, 10.6, 5.48], [8.2, 10.56, 0.65], [10.16, 4.61, 0.9], [10.44, 0.89, 1.55], [3.15, 2.77, 4.9], [6.84, 3.78, 2.45], [1.96, 1.33, 10.65], [3.83, 3.54, 9.38], [4.63, 6.61, 10.28], [2.03, 4.39, 0.65], [5.68, 9.96, 2.38], [8.75, 4.9, 9.21], [9.28, 0.58, 6.5], [1.5, 2.74, 7.37], [9.11, 10.23, 8.87], [7.2, 8.6, 7.77], [0.37, 9.68, 3.23], [3.26, 7.96, 1.69], [6.41, 5.66, 7.56], [8.04, 3.27, 5.55], [6.59, 0.45, 6.15], [4.33, 9.77, 7.67], [2.41, 8.4, 9.85], [2.24, 8.1, 6.82], [6.35, 6.3, 4.68], [1.85, 10.83, 7.88], [6.51, 1.41, 1.61], [1.26, 5.39, 3.02], [2.83, 0.21, 2.47], [9.32, 2.52, 3.36], [0.36, 7.52, 1.35], [6.51, 0.47, 9.24], [1.22, 2.75, 2.66], [0.72, 6.07, 9.83], [2.69, 8.29, 4.22], [4.86, 7.51, 6.34], [10.57, 7.27, 4.17], [6.51, 8.58, 0.21], [9.23, 7.94, 10.41], [8.58, 5.91, 6.17], [3.7, 5.18, 7.34], [4.47, 1.81, 7.11], [9.85, 3.28, 7.34], [10.78, 4.09, 4.91], [10.62, 1.33, 8.84], [4.03, 3.1, 2.11], [8.45, 10.83, 3.64], [4.25, 9.77, 10.7], [0.5, 10.0, 10.4], [9.05, 5.37, 3.57], [0.14, 8.4, 8.29], [0.42, 3.55, 9.68], [7.79, 8.83, 5.07], [8.68, 2.33, 0.24], [5.81, 1.55, 4.16], [0.33, 6.31, 6.51], [0.67, 1.21, 5.03], [6.75, 2.75, 7.58], [6.23, 3.94, 9.99], [4.67, 1.44, 10.66], [7.59, 6.02, 0.89], [3.64, 5.58, 3.97], [8.49, 8.3, 2.42], [10.7, 9.07, 6.02]], "Si": [[0.63, 7.81, 6.85], [0.65, 4.75, 10.71], [0.23, 2.81, 8.32]], "Sn": [[0.46, 7.95, 10.28], [8.48, 1.27, 2.05], [2.47, 10.45, 9.83], [9.57, 9.03, 4.1], [9.85, 2.33, 5.45], [5.4, 2.21, 8.96], [3.82, 9.42, 2.97], [7.32, 4.62, 4.17], [8.04, 4.22, 0.04], [6.57, 10.46, 4.27], [4.6, 5.54, 5.66], [7.54, 10.53, 7.69], [4.87, 5.28, 8.94], [9.83, 0.48, 10.49], [6.03, 10.67, 0.37], [8.04, 4.35, 7.47], [2.68, 3.96, 3.44], [10.7, 10.43, 7.59], [10.5, 4.13, 2.84], [3.16, 2.78, 0.28], [2.59, 1.53, 6.31], [1.01, 0.72, 3.03], [7.02, 7.34, 6.31], [1.42, 7.43, 2.96]], "W": [[3.69, 9.05, 6.25], [7.99, 7.77, 0.81]]}}, "density": {"method": "The volume that VASP's r²SCAN+rVV10 gave after the learned potential's quench.", "known_error": "It was 4% from the measured density (root mean square) in 45 oxide glasses and dense films.", "g_per_cm3": 5.81}, "thermal_conductivity": {"method": "Calculated by the harmonic theory of Allen and Feldman, in r²SCAN+rVV10 without spin, by our plane-wave PAW DFT code. That relaxed the cell's atoms again at its volume, to 0.003 eV/Å, and found its force constants by perturbation theory, at 500 eV and Γ. They were interpolated to 4×4×4 wavevectors, with the long-ranged forces of the Born charges. A mode's diffusivity sums its couplings to the others by the heat flux, and we gave that sum's delta function a Gaussian's standard deviation of 1.2 meV, which is four spacings of the lower half of the modes. The modes have Bose–Einstein statistics, and the structure is frozen at every temperature. Anharmonicity, the long free paths of sound waves, any electrons' heat and a film's interfaces are left out.", "known_error": "It usually reads low, and it failed its check on films. For about 55 bulk oxide glasses at room temperature, it gave a median 0.8 of the measured value, and 0.65 to 1.1 for eight in ten. About a quarter of those were measured as diffusivities, which we multiplied by our own heat capacities. For 19 oxide and nitride films the median was 0.8 too, but that range was 0.5 to 1.6, and it predicted the changes between one laboratory's films no better than assuming none. In–Zn and In–Ga–Zn oxides read 0.45 to 0.75, and no oxide of Hf or Zr could be checked. Other temperatures are nearly unchecked, and the cold values can be much lower still, as Si₃N₄'s was at 100 K.", "at_300_k_w_per_m_k": 0.695, "along_x_y_and_z_at_300_k_w_per_m_k": [0.704, 0.711, 0.671], "by_temperature_w_per_m_k": {"100 K": 0.38, "150 K": 0.504, "200 K": 0.591, "250 K": 0.652, "300 K": 0.695, "400 K": 0.75, "500 K": 0.781, "600 K": 0.799}}, "dielectric_response": {"method": "Perturbation theory in r²SCAN+rVV10 by our DFT code, on a shifted 2×2×2 mesh, with the ions' part from the harmonic modes at Γ. One soft mode can dominate that part in a cell.", "known_error": "These weren't themselves checked against measurements. In 356 oxide cells both constants were a median 2% above those of a method in VASP, whose static constant erred by about 25% against measured oxides. That one was 1.6 to 1.8 times too high for five of nine films with much La or Zr, and only 0.4 to 0.6 of the four highest measured constants, those of Nb₂O₅, SrTa₂O₆, LaLuO₃ and a bismuth borate.", "electronic_dielectric_constant": 3.84, "static_dielectric_constant": 12.4, "mean_born_charges_e": {"Al": 2.98, "O": -1.98, "Si": 3.54, "Sn": 4.07, "W": 5.21}}, "run_times": ["r²SCAN+rVV10 relaxation, perturbation theory with a field and Allen–Feldman sums in our DFT code (99 atoms): 515 s on 16 vCPUs (AMD EPYC)."]}